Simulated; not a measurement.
{"formula": "Rb2Tl2Se3", "space_group": "C2/m", "property": "orbital make-up of the electronic states", "method": {"name": "r²SCAN+rVV10, with Löwdin's projections of the states", "program": "our DFT code", "known_error": "In our tests on 61 crystals, our DFT code and VASP agreed within 0.05 eV on a centre and 1 point on a share nine times in ten, but another choice of orbitals often changes a share by 10 to 60% of itself, and typically moves a centre by 0.1 eV, or by 0.3 for an early metal's d and 0.7 for a metal's p."}, "notes": ["Our DFT code projects the states on free atoms' orbitals, made orthogonal by Löwdin's method, and our own script averages over energy, so counts and shares are approximate.", "A shell's centre is the mean energy of the middle 80% of its filled states, over all its element's atoms, and its marks are the means around their 10% and 90% points. Its count includes its share of the bonds, so a formally empty shell has one too.", "Energies are from the valence-band top, and states are counted down to −17 eV. A shell may have gaps between its marks, so its centre is a mean and needn't be a level. Weight in a distant band can pull a mark far out, and the centre too.", "The shares of the highest filled and the lowest empty state are means over any states that are degenerate with them. Those within 0.3 eV can differ, since a flatter band nearby can outweigh that state.", "The rest of the states lies in shells that aren't named, such as most elements' outer s, or in no orbital, as between the atoms. Most metals' empty p shells aren't projected on, so their neighbours' counts and shares take in part of that weight.", "These states are calculated without spin–orbit coupling, which would split Rb 4p, Se 4p and Tl 6p."], "caution": "The crystal's structure or ground state is in some doubt; see the notes after the results.", "structure": {"cell": {"a": 16.483, "b": 4.578, "c": 7.827, "beta": 115.8}, "sites": [["Rb", "4i", 0.3962, 0, 0.1591], ["Tl", "4i", 0.1698, 0, 0.2998], ["Se", "2a", 0, 0, 0], ["Se", "4i", 0.2161, 0, 0.6935]], "relaxed_in": "r²SCAN+rVV10", "starting_structure": "a calculated one from the Alexandria database"}, "values": {"filled_shells": {"Rb 4p": {"electrons_per_atom": 6.0, "centre_eV": -11.21, "lower_mark_eV": -11.4, "upper_mark_eV": -10.9}, "Tl 6s": {"electrons_per_atom": 1.6, "centre_eV": -5.3, "lower_mark_eV": -7.9, "upper_mark_eV": -0.6}, "Tl 6p": {"electrons_per_atom": 1.3, "centre_eV": null, "lower_mark_eV": null, "upper_mark_eV": -1.4}, "Se 4p": {"electrons_per_atom": 4.7, "centre_eV": -1.87, "lower_mark_eV": -4.4, "upper_mark_eV": -0.8}}, "shares_within_0.3_eV_of_the_valence_band_top_percent": {"Se 4p": 66, "Tl 6s": 24, "Tl 6p": 5, "the rest": 6}, "shares_within_0.3_eV_of_the_conduction_band_bottom_percent": {"Se 4p": 48, "Tl 6s": 31, "Tl 6p": 12, "the rest": 10}, "shares_of_the_highest_filled_state_percent": {"Se 4p": 69, "Tl 6s": 23, "Tl 6p": 4, "the rest": 4}, "shares_of_the_lowest_empty_state_percent": {"Se 4p": 42, "Tl 6s": 30, "Tl 6p": 13, "the rest": 16}}, "ground_state": {"method": "r²SCAN+rVV10", "program": "our DFT code", "energy_above_hull_meV_per_atom": 74, "magnetic_order": "none"}, "notes_on_the_results": {"notes": ["Part of Tl 6p lies far down, among the s bands, which pull its lower mark down to −12.8 eV, and can pull its centre too, which comes out at −4.34 eV, so neither is given as a value.", "The highest energy at which Rb 4p holds most of the states is −10.99 eV, with no empty range between that and the next filled states.", "The remaining notes are on the crystal's structure and ground state.", "In r²SCAN+rVV10, a gap as narrow as this crystal's is often half the real one, or less."]}, "run_times": {"this_property": ["Our DFT code, r²SCAN+rVV10 single point with density of states (7 atoms, 196 k-points, 1,352-point k-mesh for the density of states): 62 s on 16 vCPUs (Intel Xeon)."]}}